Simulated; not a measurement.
{"formula": "Tl5Nb2S4Cl9", "space_group": "Immm", "property": "orbital make-up of the electronic states", "method": {"name": "r²SCAN+rVV10, with Löwdin's projections of the states", "program": "our DFT code", "known_error": "In our tests on 61 crystals, our DFT code and VASP agreed within 0.05 eV on a centre and 1 point on a share nine times in ten, but another choice of orbitals often changes a share by 10 to 60% of itself, and typically moves a centre by 0.1 eV, or by 0.3 for an early metal's d and 0.7 for a metal's p."}, "notes": ["Our DFT code projects the states on free atoms' orbitals, made orthogonal by Löwdin's method, and our own script averages over energy, so counts and shares are approximate.", "A shell's centre is the mean energy of the middle 80% of its filled states, over all its element's atoms, and its marks are the means around their 10% and 90% points. Its count includes its share of the bonds, so a formally empty shell has one too.", "Energies are from the valence-band top, and states are counted down to −17 eV. A shell may have gaps between its marks, so its centre is a mean and needn't be a level. Weight in a distant band can pull a mark far out, and the centre too.", "The shares of the highest filled and the lowest empty state are means over any states that are degenerate with them. Those within 0.3 eV can differ, since a flatter band nearby can outweigh that state.", "The rest of the states lies in shells that aren't named, such as most elements' outer s, or in no orbital, as between the atoms. Most metals' empty p shells aren't projected on, so their neighbours' counts and shares take in part of that weight.", "These states are calculated without spin–orbit coupling, which would split Tl 6p.", "The remaining notes are on the crystal's structure and ground state.", "The gap in r²SCAN+rVV10 is typically 20 to 30% too narrow, by our tests."], "structure": {"cell": {"a": 6.939, "b": 9.411, "c": 15.686}, "sites": [["Tl", "2a", 0, 0, 0], ["Tl", "8l", 0, 0.2834, 0.3343], ["Nb", "4j", 0.5, 0, 0.4079], ["S", "8n", 0.2558, 0.3932, 0], ["Cl", "2b", 0, 0.5, 0.5], ["Cl", "8l", 0, 0.2343, 0.1379], ["Cl", "8m", 0.2525, 0, 0.2891]], "relaxed_in": "r²SCAN+rVV10", "starting_structure": "a calculated one from the Materials Project"}, "values": {"filled_shells": {"Tl 6s": {"electrons_per_atom": 1.9, "centre_eV": -4.12, "lower_mark_eV": -5.9, "upper_mark_eV": -1.4}, "Tl 6p": {"electrons_per_atom": 0.8, "centre_eV": null, "lower_mark_eV": null, "upper_mark_eV": -2.0}, "Nb 4d": {"electrons_per_atom": 3.9, "centre_eV": null, "lower_mark_eV": null, "upper_mark_eV": -0.3}, "S 3p": {"electrons_per_atom": 4.1, "centre_eV": -4.37, "lower_mark_eV": null, "upper_mark_eV": -1.5}, "Cl 3p": {"electrons_per_atom": 5.4, "centre_eV": -3.06, "lower_mark_eV": -5.0, "upper_mark_eV": -1.7}}, "shares_within_0.3_eV_of_the_valence_band_top_percent": {"Nb 4d": 68, "Cl 3p": 16, "S 3p": 10, "Tl 6p": 3, "Tl 6s": 2, "the rest": 3}, "shares_within_0.3_eV_of_the_conduction_band_bottom_percent": {"S 3p": 53, "Nb 4d": 31, "Tl 6p": 6, "Cl 3p": 4, "the rest": 5}, "shares_of_the_highest_filled_state_percent": {"Nb 4d": 68, "Cl 3p": 16, "S 3p": 10, "Tl 6p": 2, "Tl 6s": 1, "the rest": 3}, "shares_of_the_lowest_empty_state_percent": {"S 3p": 52, "Nb 4d": 29, "Tl 6p": 11, "Cl 3p": 3, "the rest": 5}}, "ground_state": {"method": "r²SCAN+rVV10", "program": "our DFT code", "energy_above_hull_meV_per_atom": 0, "magnetic_order": "none"}, "notes_on_the_results": {"notes": ["Part of Tl 6p lies far down, among the s bands, which pull its lower mark down to −15.6 eV, and can pull its centre too, which comes out at −5.90 eV, so neither is given as a value.", "Part of Nb 4d lies far down, among the s bands, which pull its lower mark down to −10.6 eV, and can pull its centre too, which comes out at −3.57 eV, so neither is given as a value.", "Part of S 3p lies far down, among the s bands, which pull its lower mark down to −7.8 eV, so that isn't given as a value."]}, "run_times": {"this_property": ["Our DFT code, r²SCAN+rVV10 single point with density of states (20 atoms, 4×4×4 k-mesh, 9×9×9 k-mesh for the density of states): 57 s on 16 vCPUs (AMD EPYC)."]}}